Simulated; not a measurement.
{"formula": "FeNiPd6", "space_group": "P4/mmm", "property": "orbital make-up of the electronic states", "method": {"name": "r²SCAN, with Löwdin's projections of the states", "program": "our DFT code", "known_error": "In our tests on 61 crystals, our DFT code and VASP agreed within 0.05 eV on a centre and 1 point on a share nine times in ten, but another choice of orbitals often changes a share by 10 to 60% of itself, and typically moves a centre by 0.1 eV, or by 0.3 for an early metal's d and 0.7 for a metal's p."}, "notes": ["Our DFT code projects the states on free atoms' orbitals, made orthogonal by Löwdin's method, and our own script averages over energy, so counts and shares are approximate.", "A shell's centre is the mean energy of the middle 80% of its filled states, over all its element's atoms, and its marks are the means around their 10% and 90% points. Its count includes its share of the bonds, so a formally empty shell has one too.", "Energies are from the Fermi level, and states are counted down to −12 eV. A shell may have gaps between its marks, so its centre is a mean and needn't be a level. Weight in a distant band can pull a mark far out, and the centre too.", "Densities of states are of both spins, and are converged to about 5%, except beside narrow peaks and in dips. Those at the Fermi level are averaged over about 0.1 eV, so beside a steep edge they take in its tail.", "The rest of the states lies in shells that aren't named, such as most elements' outer s, or in no orbital, as between the atoms. Most metals' empty p shells aren't projected on, so their neighbours' counts and shares take in part of that weight.", "The remaining notes are on the crystal's structure and ground state.", "r²SCAN puts the magnetic metals Cr, Fe and Co too low in energy beside many of their compounds, so one that has been made can seem unstable, most of all where that element is among its competing phases.", "r²SCAN can give a metal moments that are too large, or that the real one lacks, and can choose the wrong order."], "structure": {"cell": {"a": 5.457, "c": 3.833}, "sites": [["Fe", "1a", 0, 0, 0], ["Ni", "1c", 0.5, 0.5, 0], ["Pd", "2f", 0, 0.5, 0], ["Pd", "4k", 0.2491, 0.2491, 0.5]], "relaxed_in": "r²SCAN", "starting_structure": "a calculated one from the Alexandria database"}, "values": {"filled_shells": {"Fe 3d": {"electrons_per_atom": 6.3, "centre_eV": -4.09, "lower_mark_eV": -5.5, "upper_mark_eV": -1.3}, "Ni 3d": {"electrons_per_atom": 8.6, "centre_eV": -2.36, "lower_mark_eV": -4.2, "upper_mark_eV": -0.8}, "Pd 4d": {"electrons_per_atom": 9.3, "centre_eV": -2.9, "lower_mark_eV": -5.0, "upper_mark_eV": -0.9}}, "states_at_the_fermi_level_per_eV_per_atom": 0.87, "mean_states_per_eV_per_atom_in_ranges_from_the_fermi_level": {"−1.5 to 0 eV": 1.4, "−0.3 to 0 eV": 0.82, "0 to 0.3 eV": 0.95, "0 to 1.5 eV": 0.71}, "shares_at_the_fermi_level_percent": {"Pd 4d": 60, "Ni 3d": 21, "Fe 3d": 7, "the rest": 12}, "states_at_the_fermi_level_per_eV_per_atom_of_its_element": {"Fe 3d": 0.52, "Ni 3d": 1.45, "Pd 4d": 0.7}}, "ground_state": {"method": "r²SCAN", "program": "our DFT code", "energy_above_hull_meV_per_atom": 45, "magnetic_order": "ferromagnetic"}, "notes_on_the_results": {"notes": ["Within 1.5 eV of the Fermi level the density of states, per eV and atom and averaged over about 0.1 eV, is highest (2.33) at −1.45 eV. Within 1.5 eV of the Fermi level it is lowest (0.27) at the upper end of that range."]}, "run_times": {"this_property": ["Our DFT code, r²SCAN single point with density of states (8 atoms, 441 k-points, 2,448-point k-mesh for the density of states, spin-polarised): 2.6 min on 16 vCPUs (Intel Xeon)."]}}